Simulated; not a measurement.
{"material": "amorphous Ge₁₁Se₈₁S₈", "family": "infrared chalcogenide glasses", "design": {"base": "Se", "second": "Ge", "second_percent": 11, "third": "S", "third_percent": 8, "fourth": null, "fourth_percent": 0}, "nominal_atomic_percent": {"Ge": 11.0, "S": 8.0, "Se": 81.0}, "method": "A learned potential (a NEP) cooled 6 melts of about 100 atoms (starting temperature 1200 K) at 0.7 K/ps, under 0.3 GPa, and another, PET-MAD, annealed them. r²SCAN+rVV10 then relaxed each glass's atoms and volume at 0 K. The melts were cooled under a load, which was chosen to bring six trial glasses near their measured densities. So fast a quench leaves more disorder than a real glass has, and the composition may really crystallise or unmix. VASP then calculated the cells in r²SCAN+rVV10 at one k-point, without spin. A cell counts as relaxed if no force is over 0.15 eV/Å. A learned potential proposes how the ions follow a strain or a field, and directions in which it slides are pinned. That can leave one cell's modulus a fifth too high. The moduli are Voigt's averages, an upper bound. Neighbours are counted within 0.4 Å of the sum of their covalent radii but not across four-membered rings, and their means are over the atoms. The mean bond length averages each kind of bond's median. The formation energy is from the elements' crystals and molecules, whose runs had their own cutoff and k-meshes, with no correction. The electrons' responses are plain r²SCAN's. The spectrum is of independent electrons on a finer mesh, with the empty bands raised by HSE06's shift. Tauc's line is fitted where α is 100,000 to 400,000 per cm. The index is at 1550 nm, from that spectrum alone. The index leaves out the defects' absorption, below the Tauc gap or under 0.25 eV in r²SCAN. A nearly gapless cell's index can be a fifth from the others'.", "check_against_measurements": {"summary": "Against measurements on chalcogenide films and glasses, this method's mean error, and its root-mean-square error in a change, were: density 3% low and 4% (32 cases, and 1 with no value); Young's modulus 14% low and 20% (32 cases); index 7% high and 11% (18 cases); dielectric constant κ 4% high and 24% (8 cases, and 2 with no value); Tauc gap 22% low and 29% (27 cases). Over amorphous materials of all sorts, they were 1% high and 2% for 50 bond lengths, and 1% high and 13% for 53 coordination numbers. Between like materials the Tauc gap did no better than predicting no change. There were too few cases to judge dielectric constant κ. No formation energy or thermal conductivity was compared.", "properties": {"density": {"bar": "met", "least_change_taken_as_resolved": "10%"}, "Young's modulus": {"bar": "missed, with an error in a change of 20%, against a bar of 13% and 44% for predicting no change", "least_change_taken_as_resolved": "22%"}, "refractive index": {"bar": "missed, with an error in a change of 11%, against a bar of 3.5% and 22% for predicting no change", "least_change_taken_as_resolved": "13%"}, "mean bond length": {"bar": "missed, with an error in a change of 2.7% among films, against a bar of 2% and 22% for predicting no change", "least_change_taken_as_resolved": "4%"}, "mean coordination number": {"bar": "missed, with an error in a change of 13% (15% among films), against a bar of 10% and 69% for predicting no change", "least_change_taken_as_resolved": "17%"}}, "failed": {"Tauc gap, between like materials": "an error in a change of 29%, against a bar of 9% and 24% for predicting no change"}}, "remarks": ["Tauc's line is fitted to the cells' mean r²SCAN spectrum of independent electrons, raised by that much, where α is 100,000 to 400,000 cm⁻¹."], "density_g_per_cm3": {"mean": 4.006, "standard_error": 0.021, "cells": 6}, "youngs_modulus_gpa": {"mean": 11.645, "standard_error": 0.52, "cells": 6}, "refractive_index": {"mean": 2.486, "standard_error": 0.015, "cells": 4}, "static_dielectric_constant": {"mean": 7.357, "standard_error": 0.14, "cells": 3}, "tauc_gap_ev": {"mean": 1.68, "standard_error": 0.042, "cells": 4}, "mean_coordination": {"mean": 2.22, "standard_error": 0.0, "cells": 6}, "mean_bond_length_angstrom": {"mean": 2.348, "standard_error": 0.001, "cells": 6}, "formation_energy_ev_per_atom": {"mean": -0.012, "standard_error": 0.003, "cells": 6}, "reuss_lower_bound_on_youngs_modulus_gpa": 9.983, "neighbours": {"Ge": {"S": {"number": 0.652, "median_distance_angstrom": 2.247}, "Se": {"number": 3.348, "median_distance_angstrom": 2.384}}, "S": {"Ge": {"number": 0.896, "median_distance_angstrom": 2.247}, "S": {"number": 0.083, "median_distance_angstrom": 2.069}, "Se": {"number": 1.021, "median_distance_angstrom": 2.205}}, "Se": {"Ge": {"number": 0.455, "median_distance_angstrom": 2.384}, "S": {"number": 0.101, "median_distance_angstrom": 2.205}, "Se": {"number": 1.444, "median_distance_angstrom": 2.359}}}, "spectrum": {"note": "Near and below the gap it includes the defect states that so fast a quench leaves.", "photon_energy_ev": [0.7, 1.2, 1.7, 2.2, 2.7, 3.2, 3.7, 4.2, 4.7], "epsilon_2": [0.0, 0.0, 0.011, 1.069, 3.82, 5.775, 6.746, 6.717, 6.105]}, "notes_on_the_results": {"remarks": ["Cell 1 gave no response to a field. Its Born charges missed their sum rule by over 0.1 e an atom, as a stalled run's can, and it is left out.", "HSE06's highest filled and lowest empty levels at Γ, which may be a defect's, lie 1.88, 2.03, 1.84, 1.79 eV apart in the cells. It puts the six levels on each side of the gap 0.65 eV further apart, on average, than r²SCAN does.", "The cells' own indices are 2.519, 2.456, 2.463, 2.504, and those cells' mean density is 4.026 g/cm³."]}, "run_times": ["melt and quench on a learned NEP in LAMMPS, and an anneal on PET-MAD-S 1.6, 6 runs (100 atoms): 996 to 1,367 s each on 4 vCPUs (AMD EPYC).", "r²SCAN+rVV10 relaxation in VASP, 6 runs (100 atoms): 640 to 2,615 s each on 16 vCPUs (AMD EPYC, Intel Xeon).", "r²SCAN response to a field in VASP, 4 runs (100 atoms): 1,544 to 3,006 s each on 16 vCPUs (AMD EPYC, Intel Xeon).", "r²SCAN+rVV10 elastic constants in VASP, 6 runs (100 atoms): 796 to 1,632 s each on 16 vCPUs (AMD EPYC, Intel Xeon).", "HSE06 levels in VASP, 4 runs (100 atoms): 184 to 284 s each on 16 vCPUs (AMD EPYC, Intel Xeon).", "r²SCAN optical spectrum in VASP, 4 runs (100 atoms): 645 to 1,592 s each on 16 vCPUs (AMD EPYC, Intel Xeon).", "r²SCAN+rVV10 force constants in VASP, 3 runs (100 atoms): 587 to 847 s each on 16 vCPUs (AMD EPYC, Intel Xeon)."]}